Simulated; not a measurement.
{"formula": "Ba2BiIrO6", "space_group": "P-1", "property": "surface energy and band edges", "of": {"face": "(1 0 0)", "termination": "half a plane of Bi, with O at 1.12 Å beneath it as cut"}, "method": {"name": "r²SCAN on a slab, with HSE06 for the band edges that are marked so", "program": "dft", "known_error": "Magnets with a gap are untested, and on ten faces of other crystals ionisation energies were on average 0.8 eV too low in r²SCAN and 0.4 eV off in HSE06, and up to 1.7 and 1.1 too low."}, "notes": ["The slab was started in the crystal's magnetic order, and no other was tried at the face.", "The moments are sizes, for each element's outermost atoms, however deep those lie. Each is within a sphere whose radius is about 0.4 of its atom's shortest bond, so a change in that bond at the face changes the value by that alone.", "The cut leaves half of one plane on each side, and a face that ends in a whole plane can have very different values.", "The cut breaks 19.3 Ba–O (2.78 to 3.29 Å) and 9.7 Bi–O (2.30 Å) bonds per nm², for the two new faces together.", "The slab's atoms weren't shaken in DFT, so any distortion that orders the orbitals at the face may have been missed. In our tests with a U on six faces whose ions have a choice of orbitals, shaking lowered two surface energies, by 12 and 23%.", "The slab is bare and stoichiometric. A learned potential (PET-OMat) chose its cut and starting positions, from which r²SCAN relaxed it, with its middle held. A reconstruction may have been missed.", "The remaining notes are on the crystal's structure and ground state.", "The crystal's structure is within 0.1 Å of space group R-3.", "The magnetic orders were compared without spin–orbit coupling, which is strong on Ir, and can change which is lowest.", "r²SCAN can choose the wrong magnetic order, or give one to a crystal that really has none."], "caution": "The crystal's structure or ground state is in some doubt; see the notes after the results.", "values": {"surface_energy_J_per_m2": 0.57, "ionisation_energy_eV": 3.0, "electron_affinity_eV": 2.88, "ionisation_energy_hse06_eV": 3.71, "electron_affinity_hse06_eV": 2.48, "gap_at_face_eV": 0.12, "tensile_surface_stress_averaged_over_directions_N_per_m": 0.8, "outer_atoms_move_out_from_slab_middle_A": {"Bi": -0.23}, "moment_within_spheres_of_topmost_atoms_μB": {"Ir": 0.73}, "their_moment_within_spheres_in_the_crystal_μB": {"Ir": 0.85}}, "structure": {"cell": {"a": 5.953, "b": 5.959, "c": 5.962, "alpha": 60.95, "beta": 60.95, "gamma": 60.96}, "sites": [["Ba", "2i", 0.2514, 0.2514, 0.2515], ["Bi", "1a", 0, 0, 0], ["Ir", "1h", 0.5, 0.5, 0.5], ["O", "2i", 0.2287, 0.3105, 0.7301], ["O", "2i", 0.265, 0.7761, 0.687], ["O", "2i", 0.3132, 0.7272, 0.2241]], "relaxed_in": "r²SCAN", "starting_structure": "a calculated one from the Materials Project", "slab": {"atoms": 120, "thickness_A": 29.5, "surface_cell": {"a": 5.96, "b": 10.42, "gamma": 91.0}}}, "ground_state": {"method": "r²SCAN", "program": "dft", "energy_above_hull_meV_per_atom": 20, "magnetic_order": "antiferromagnetic"}, "notes_on_the_results": {"notes": ["The values leave out spin–orbit coupling, which takes the crystal's gap from 0.12 to 0.13 eV, and can move both band edges.", "The remaining notes are on the crystal's structure and ground state.", "Without a U, the gap in r²SCAN of a compound with moments on an open d shell can be several times too narrow."]}, "run_times": {"this_property": ["The learned potential PET-OMat, first guess at the structure, which DFT may not use (20 atoms): 11 s on 4 vCPUs (AMD EPYC).", "The learned potential PET-OMat, screening and relaxations of candidate slabs, 4 runs: from 69 s (at most 96 atoms, 1 face) to 6.5 min (at most 96 atoms, 11 faces) on 16 vCPUs, summing to 15 min.", "r²SCAN relaxation in a fixed cell, 2 runs (12 k-points, spin-polarised, cell with vacuum): 9 s (60 atoms, 10 steps) and 18 s (80 atoms, 11 steps) on one H100 GPU.", "r²SCAN single point, 3 runs (spin-polarised): from 53 s (60 atoms, 15 k-points, cell with vacuum) to 2.7 min (40 atoms, 60 k-points) on 16 vCPUs, summing to 6.1 min.", "r²SCAN single point (20 atoms, 105 k-points, spin-polarised): 4 s on one H100 GPU.", "r²SCAN relaxation in a fixed cell, 5 runs (spin-polarised, cell with vacuum): from 3.4 min (60 atoms, 8 k-points, 10 steps) to 47 min (100 atoms, 24 k-points, 23 steps) on 16 vCPUs (AMD EPYC), summing to 77 min.", "r²SCAN single point, 11 runs (spin-polarised): from 36 s (20 atoms, 120 k-points) to 22 min (100 atoms, 45 k-points, cell with vacuum) on 16 vCPUs (AMD EPYC), summing to 71 min.", "r²SCAN single point with band energies, 5 runs (spin-polarised): from 11 s (20 atoms, 24 k-points, bands at 1 k-point) to 21 min (100 atoms, 45 k-points, bands at 17 k-points, cell with vacuum) on 16 vCPUs (AMD EPYC), summing to 41 min.", "HSE06 single point with band energies (20 atoms, 24 k-points, bands at 7 k-points, spin-polarised): 1.8 min on 16 vCPUs (AMD EPYC).", "HSE06 single point, 3 runs (spin-polarised, cell with vacuum): from 7.3 min (60 atoms, 6 k-points) to 15 min (60 atoms, 8 k-points) on 16 vCPUs (AMD EPYC), summing to 35 min.", "Together these used 66 vCPU-hours and 32 s of an H100.", "These runs were for 3 cuts of its faces together."]}}